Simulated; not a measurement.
{"formula": "Ca2NiCoN2", "space_group": "P4_2/mnm", "property": "magnetic ground state among collinear orders", "method": {"name": "r²SCAN", "program": "dft", "known_error": "On metals of V to Ni other than oxides and halides in our tests, it told rightly whether a magnet has a net moment or is an antiferromagnet in 82 of 96, made strong magnets' net moments 14% too large on average, and gave moments to 13 of 22 that have no magnetic order. Its competing phases and elements may have used any of our builds. Put on one zero, their energies agreed within 0.13 meV per atom in nine of ten, but about one magnetic run in fifty ended in another state."}, "notes": ["The moments are spins alone, and a site's is that within a sphere whose radius is about 0.4 of its atom's shortest bond.", "The polarisation is averaged over about 0.1 eV.", "Moments that are too large can reverse the polarisation's sign, as they do in iron.", "r²SCAN can give a metal moments that are too large, or that the real one lacks, and can choose the wrong order."], "caution": "Some of these results are doubtful; see the notes after them.", "structure": {"cell": {"a": 5.002, "c": 7.053}, "sites": [["Ca", "4d", 0, 0.5, 0.25], ["Ni", "2a", 0, 0, 0], ["Co", "2b", 0, 0, 0.5], ["N", "4f", 0.2528, 0.2528, 0]], "relaxed_in": "r²SCAN", "starting_structure": "a calculated one, made by putting other elements into a structure from the Materials Project or the Crystallography Open Database and relaxing it with the learned potential PET-OMat"}, "values": {"magnetic_order": "ferrimagnetic", "kind_of_order_is_decided_in_this_method": true, "net_moment_μB_per_formula_unit": 1.0, "magnetisation_T": 0.13, "site_moments_μB": {"Ni": -0.37, "Co": 1.2}, "spin_polarisation_at_fermi_level_percent": 99, "list_of_orders": [{"order": "parallel spins on Co with Ni opposed", "energy_meV_per_magnetic_atom": 0}, {"order": "spins opposed in 3/4 of the other Co–Ni pairs at 3.53 Å, all of the bridged Co–Ni pairs at 3.54 Å, 1/3 of the Co–Co pairs at 5.00 Å and all of the Ni–Ni pairs at 7.05 Å", "energy_meV_per_magnetic_atom": 9.1}, {"order": "spins opposed in 1/4 of the other Co–Ni pairs at 3.53 Å, all of the bridged Co–Ni pairs at 3.54 Å, 2/3 of the Co–Co pairs at 5.00 Å and all of the Ni–Ni pairs at 7.05 Å", "energy_meV_per_magnetic_atom": 15.3}]}, "ground_state": {"method": "r²SCAN", "program": "dft", "energy_above_hull_meV_per_atom": 9}, "notes_on_the_results": {"notes": ["By their coarse meshes of k-points, the list's energies can be several meV off.", "The pairs that N bridges at over 140° are Co–N–Ni at 3.54 Å (180°), all opposed.", "This is the lowest state found from 14 collinear starts. The list's distances and energies, per Co, are from rougher runs with fewer k-points, on the structure relaxed from parallel spins. With the full k-points, and relaxed only where that promised a gain, the best other state of short period whose large spins aren't parallel (spins opposed in 1/4 of the other Co–Ni pairs at 3.53 Å, all of bridged Co–Ni at 3.54 Å, 2/3 of Co–Co at 5.00 Å and none of Ni–Ni at 7.05 Å) lies 18.0 meV per Co higher. An order that turns over less often, as with two layers up and two down, or unevenly, as with one spin in four, lies closer to parallel spins, at +10.1 meV per Co with the full k-points, but isn't counted as the best other state. At least one more order whose period is longer than the shortest in its direction lies closer too, and isn't counted either. The list leaves out further states, from +17.2 up.", "The minority spin has a gap of 0.18 eV, with the Fermi level within 0.05 eV of its lower edge.", "Without a U, r²SCAN may turn an insulating nitride with moments into a metal: in our tests HSE06 opened a gap of over 0.3 eV in 12 of 40 such metals."]}}